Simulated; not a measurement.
{"formula": "PdGe2", "space_group": "Fm-3m", "property": "surface energy and work function", "of": {"face": "(1 0 0)", "terminations": ["2 Ge, with Pd at 1.50 Å beneath it as cut", "Pd, with 2 Ge at 1.50 Å beneath it as cut"]}, "method": {"name": "r²SCAN on a slab", "program": "dft", "known_error": "In our r²SCAN tests, work functions were 0.2 eV too low on average and up to 0.7 (37 faces of 16 crystals), and five elements' mean surface energies within 21% of measurement; compounds' are untested."}, "notes": ["The surface stress is rough: in our test on one face of a metal, it went from 0.8 to 1.9 N/m with the mesh and the thickness.", "The cut breaks 22.1 Pd–Ge (2.60 Å) bonds per nm², for the two new faces together.", "The slab's two sides differ, so its energy and stress are their means, and any pair of numbers is in the order of the terminations.", "The slab is bare and stoichiometric. A learned potential (PET-OMat) chose its cut and starting positions, from which r²SCAN relaxed it, with its middle held. A reconstruction may have been missed, and no other thickness was tried."], "caution": "The crystal's structure or ground state is in some doubt; see the notes after the results.", "structure": {"cell": {"a": 6.012}, "sites": [["Pd", "4a", 0, 0, 0], ["Ge", "8c", 0.25, 0.25, 0.25]], "relaxed_in": "r²SCAN", "starting_structure": "a guess, made by putting other elements into a known structure and scaling its cell", "slab": {"atoms": 30, "thickness_A": 15.0, "surface_cell": {"a": 6.01, "b": 6.01, "gamma": 90.0}}}, "values": {"mean_surface_energy_J_per_m2": 0.81, "work_function_eV": [4.24, 4.22], "mean_tensile_surface_stress_averaged_over_directions_N_per_m": 0.3, "outer_atoms_move_out_from_slab_middle_A": [{"Ge": -0.16}, {"Pd": -0.3}]}, "ground_state": {"method": "r²SCAN", "program": "dft", "energy_above_hull_meV_per_atom": 150, "magnetic_order": "none"}, "notes_on_the_results": {"notes": ["Relaxing doubles the face's cell.", "Another cut of this face gives 0.71 J/m².", "The remaining notes are on the crystal's structure and ground state.", "Another structure of this formula, one built by analogy with a form of PtGe₂, in space group Pnnm, lies 45 meV per atom below the crystal."]}, "run_times": {"this_property": ["The learned potential PET-OMat, first guess at the structure, which DFT may not use (3 atoms): 8 s on 4 vCPUs (Intel Xeon).", "The learned potential PET-OMat, screening and relaxations of candidate slabs, 3 runs (at most 112 atoms): from 37 s (1 face) to 2.1 min (7 faces) on 16 vCPUs, summing to 3.4 min.", "r²SCAN relaxation in a fixed cell, 5 runs (cell with vacuum): from 11 s (15 atoms, 81 k-points, 6 steps) to 67 s (42 atoms, 27 k-points, 6 steps) on 16 vCPUs (AMD EPYC), summing to 3.1 min.", "r²SCAN single point, 4 runs: from 22 s (3 atoms, 3,211 k-points) to 46 s (3 atoms, 3,627 k-points) on 4 vCPUs (AMD EPYC), summing to 2.2 min.", "r²SCAN single point, 5 runs: from 22 s to 58 s (both of those: 30 atoms, 81 k-points, cell with vacuum) on 16 vCPUs, summing to 3.4 min.", "Together these used 2.8 vCPU-hours.", "These runs were for 5 cuts of its faces together."]}}